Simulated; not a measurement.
{"formula": "Cu2ZnSnS4", "space_group": "Pmn2_1", "property": "quasiparticle band gap", "method": {"name": "G₀W₀ from r²SCAN with the DFT code's correction for the incomplete basis, without phonons or spin–orbit coupling, but for the values that name the coupling", "program": "The DFT code, with the basis correction from", "known_error": "In our tests on 40 compounds of Cu, G₀W₀ from r²SCAN with the basis correction and the self-energy's diagonal alone missed 26 measured band gaps by 0.3 eV on average (by 14% in the median) and by 0.8 at worst, and was too wide in 6 and too narrow in 20. It lay from 0.19 eV below to 0.78 eV above the 14 measured optical gaps, which excitons can lower, and differed from them by 7% in the median. Spin–orbit coupling was included in those tests."}, "notes": ["For the gap with spin–orbit coupling, each band edge is moved as the coupling moves it in r²SCAN.", "The remaining notes are on the crystal's structure and ground state.", "A real form can lie above another if it is made at high pressure or temperature. DFT can also misrank two forms, as r²SCAN puts rutile above anatase, and hcp Co above bcc."], "caution": "The crystal's structure or ground state is in some doubt; see the notes after the results.", "values": {"band_gap_eV": 1.12, "gap_type": "direct", "valence_top_at": "Γ", "conduction_bottom_at": "Γ", "least_direct_gap_eV": 1.12, "numerical_error_eV": 0.26, "quasiparticle_weight_at_valence_top": 0.67, "quasiparticle_weight_at_conduction_bottom": 0.74, "gap_between_the_same_states_in_r²SCAN_eV": 0.39, "gap_between_the_same_states_with_bare_exchange_eV": 8.9, "band_gap_with_spin_orbit_eV": 1.12, "least_direct_gap_with_spin_orbit_eV": 1.12}, "structure": {"cell": {"a": 7.607, "b": 6.615, "c": 6.304}, "sites": [["Cu", "4b", 0.2508, 0.1683, 0], ["Zn", "2a", 0, 0.3341, 0.4953], ["Sn", "2a", 0, 0.664, 0.9957], ["S", "2a", 0, 0.3177, 0.867], ["S", "2a", 0, 0.671, 0.383], ["S", "4b", 0.2432, 0.1554, 0.3628]], "relaxed_in": "r²SCAN", "starting_structure": "a calculated one from the Materials Project"}, "ground_state": {"method": "r²SCAN", "program": "dft", "energy_above_hull_meV_per_atom": 10, "band_gap_eV": 0.39, "band_gap_with_spin_orbit_eV": 0.39, "magnetic_order": "none"}, "notes_on_the_results": {"notes": ["On 64 k-points, with the screening and the empty bands cut off at 100 eV, G₀W₀'s gap is an unconverged 0.70 eV between the final edge states. Extrapolating the mesh, from 32 and 64 points, changes that by +0.06 eV. The DFT code's own correction for the incomplete basis, taken from two further runs on that finer mesh, one without it and one with it and with the program's own choice of bands and screening cutoff, changes it by +0.36 eV. The numerical error is about ±0.26 eV, mostly from the basis. The basis's share of that error isn't measured for this crystal, but is taken as 40% of the correction, and at least 0.25 eV.", "The compact d levels of Cu and Zn converge very slowly with the basis in GW, so where they form a band edge, the gap rests on the DFT code's correction for that basis, and may be off by a few tenths of an eV. Its accuracy isn't established for Zn, where the error may be larger.", "Spin–orbit coupling changes r²SCAN's gap by under 0.02 eV.", "As is usual, this G₀W₀ takes only the self-energy's diagonal, and linearises the quasiparticle equation. The weights Z are from the runs without the basis correction.", "The DFT code gives the quasiparticle levels and their correction for the basis, and our own scripts extrapolate them in k-points and interpolate them onto a denser mesh of k-points.", "The remaining notes are on the crystal's structure and ground state.", "Another structure of this formula, a measured one (COD 4328658) in space group I-4, lies 8 meV per atom below the crystal."]}, "run_times": {"this_property": ["G₀W₀@r²SCAN quasiparticle energies with their ground state, 2 runs (16 atoms, 808 bands, 100 eV screening cutoff): 33 s (16 k-points) and 60 s (32 k-points) on 16 vCPUs (AMD EPYC).", "G₀W₀@r²SCAN quasiparticle energies with their ground state (16 atoms, 64 k-points, 808 bands, 100 eV screening cutoff): 86 s on 60 vCPUs (Intel Xeon).", "r²SCAN single point with band energies, 2 runs (16 atoms, 72 k-points): 23 s (bands at 6 k-points) and 23 s (bands at 12 k-points) on 4 vCPUs (AMD EPYC).", "G₀W₀@r²SCAN quasiparticle energies without the basis correction, with their ground state (16 atoms, 64 k-points, 808 bands, 100 eV screening cutoff): 7.7 min on 4 vCPUs (Intel Xeon).", "G₀W₀@r²SCAN quasiparticle energies with the basis correction, with their ground state (16 atoms, 64 k-points, 496 bands, 100 eV screening cutoff): 9.0 min on 4 vCPUs (Intel Xeon).", "r²SCAN+SOC single point with band energies (16 atoms, 48 k-points, with a search for the band edges over many further k-points): 27 s on 16 vCPUs (AMD EPYC).", "Together these used 3.1 vCPU-hours."]}}